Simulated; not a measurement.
{"formula": "NH4MgPO4·6H2O", "space_group": "Pmn2_1", "property": "point defect", "of": {"defect": "N vacancy"}, "method": {"name": "r²SCAN+rVV10 supercell at one k-point, searched from several starting structures in PBEsol, corrected for its size, and set against HSE06's band edges", "program": "VASP 6.6.1, with our DFT code for the band edges and the permittivity, and pydefect 0.10.1 for the correction", "known_error": "Seven anion vacancies' levels were 0.6 eV from measured ones on average; formation energies were 0.5 eV off for Schottky and Frenkel pairs, nearly all in halides, and a like calculation of neutral oxygen vacancies was 0.8 eV off."}, "notes": ["Charges from +3 to +1 were calculated, in a supercell of 116 atoms whose images lie 9.2 Å apart. There, at one mean-value k-point, away from Γ, VASP relaxed six defect structures with PBEsol, and then, with r²SCAN+rVV10, the best at each charge that the defect held. A relaxation stops, often at its first step in the second functional, once it is predicted to gain under 4 meV more in the first or 8 meV in the second, and that gain is counted. One that runs out of steps may have up to 50 meV left. The size correction (after Kumagai and Oba) uses a static permittivity of 5.4 to 6.9 by axis.", "The remaining notes are on the crystal's structure and ground state.", "In a crystal of molecules, the gap in r²SCAN+rVV10 was typically 35 to 45% narrower than by G₀W₀ in our tests."], "caution": "Some of these results are doubtful; see the notes after them.", "values": {"stable_charges": null, "transition_levels": null, "formation_energy_with_fermi_level_at_valence_band_top_eV": null, "formation_energy_with_fermi_level_in_mid_gap_eV": null}, "structure": {"cell": {"a": 6.902, "b": 6.049, "c": 11.128}, "sites": [["N", "2a", 0, 0.1217, 0.0003], ["H", "2a", 0, 0.1449, 0.0915], ["H", "2a", 0, 0.2709, 0.9529], ["H", "2a", 0, 0.678, 0.3959], ["H", "2a", 0, 0.7769, 0.5278], ["H", "4b", 0.1205, 0.0275, 0.9803], ["H", "4b", 0.1169, 0.5084, 0.2412], ["H", "4b", 0.1808, 0.877, 0.7166], ["H", "4b", 0.1798, 0.6673, 0.9331], ["H", "4b", 0.202, 0.2953, 0.5544], ["H", "4b", 0.2512, 0.1245, 0.7298], ["Mg", "2a", 0, 0.1289, 0.3613], ["P", "2a", 0, 0.499, 0.733], ["O", "2a", 0, 0.4469, 0.2819], ["O", "2a", 0, 0.5198, 0.8714], ["O", "2a", 0, 0.7314, 0.6752], ["O", "2a", 0, 0.8163, 0.4412], ["O", "4b", 0.1839, 0.3755, 0.6918], ["O", "4b", 0.2062, 0.0304, 0.2411], ["O", "4b", 0.2224, 0.235, 0.4718]], "relaxed_in": "r²SCAN+rVV10", "starting_structure": "a measured one from the Crystallography Open Database"}, "ground_state": {"method": "r²SCAN+rVV10", "program": "our DFT code", "energy_above_hull_meV_per_atom": 0, "magnetic_order": "none"}, "notes_on_the_results": {"notes": ["The band edges are HSE06's, by our DFT code, 6.7 eV apart. Aligned by the mean electrostatic potential, HSE06's valence-band top lies 0.79 eV below r²SCAN+rVV10's, and its conduction-band bottom 0.51 eV above r²SCAN+rVV10's, whose gap is 5.42 eV with the supercell's settings. Unless it is said below, a deep level stays put while those edges move, so its depth changes by that edge's shift.", "The defect's levels aren't settled, since at a charge of +3 a run didn't finish or didn't settle.", "The study goes on without counting those runs of the defect, so none of the numbers below is settled. That leaves no calculated state at a charge of +3, though one there may be stable. It may lie far lower, so any formation energy below may be far too high, and any charge beyond those that were calculated is a guess. As the Fermi level rises through the gap, the defect's charge goes from +1 to 0. (+1/0) lies 4.71 eV above the valence-band top and 2.01 eV below the conduction-band bottom: its electron traps itself on and around one H (one with 1 O neighbour). That comes from the closed shell's own orbital, counted from the band edge, which avoids the self-interaction that spreads such a carrier. This level moves with that edge, so HSE06's shift is no part of its depth.", "At a charge of +1, its 4 nearest H (at first 1.03 Å away) move by up to 0.8 Å outwards and 0.5 Å inwards. At a charge of 0 the defect has the trapped electron. 47% of its orbital is on one H, with 39% on one O nearby. The H's bond to O, of 0.98 Å, lengthens by 0.68 Å. At one O, the angle between its two bonds closes from 113° to 99°. Farther out, two H at 1.86 to 1.91 Å move most, by 0.95 to 0.99 Å.", "Formation energy, not settled: 2.06 eV with the Fermi level in mid-gap (−1.30 eV at the valence-band top and 3.41 eV at the conduction-band bottom), with a chemical potential, counted from the element at 0 K, of −1.03 eV for N, in equilibrium with N₂ gas at 1000 K and 1 bar, solid H₂O from the Materials Project and solid MgHPO₄·3H₂O from the Materials Project. By these energies the crystal can't form from H₂, N₂ and O₂ at 1000 K and 1 bar (−0.71 eV for H, −1.03 eV for N and −1.10 eV for O), so the growth that needs the least of those gases is taken, whether or not it is the best. Where the energy is below zero, the defect would form until it had moved the Fermi level.", "At a charge of 0 the defect can capture a hole from the valence-band top, which frees 4.71 eV. Its luminescence isn't settled, since its levels aren't, so these numbers are only for information. The atoms then move, by 3.9 amu^½ Å in mass-weighted distance, and give 4.30 eV to phonons, so the emission peaks at 0.41 eV. Of that relaxation, 0.53 eV is the correction for the cell's size, mostly for the ions' polarisation beyond it. The motion and its forces are only those within the cell. By the forces that set off that motion, the phonons' mean energy is 114 meV, and so the Huang–Rhys factor is 38. That makes the band 1.65 eV wide at half its height in the cold, and 1.67 eV at 300 K. The two states' parabolas cross 0.01 eV up, which is the classical barrier to capture without light. Any error in HSE06's gap passes into these energies.", "At a charge of +3 at least one starting structure didn't settle, or rearranged the whole cell, and is left out. No run was made at a negative charge, since the search stops where PBEsol shows no level of the defect's own for more electrons, so such a state isn't ruled out."]}, "run_times": {"this_property": ["Our DFT code, r²SCAN single point (58 atoms, 24 k-points): 25 s on 4 vCPUs (AMD EPYC).", "Our DFT code, r²SCAN single point (58 atoms, 90 k-points): 10 s on 16 vCPUs (AMD EPYC).", "Our DFT code, r²SCAN single point with band energies, 3 runs (58 atoms): from 16 s (24 k-points, bands at 58 k-points) to 25 s (75 k-points, bands at 4 k-points) on 16 vCPUs, summing to 64 s.", "Our DFT code, HSE06 single point with band energies (58 atoms, 18 k-points, bands at 1 k-point): 94 s on 16 vCPUs (AMD EPYC).", "Our DFT code, r²SCAN DFPT Γ-point phonons, permittivity and Born charges with their ground state (58 atoms, 24 k-points, further k-points of its own for the field's response): 4.7 min on 16 vCPUs (Intel Xeon).", "pydefect, finite-size charge corrections, 16 runs: 2 to 7 s each on 4 vCPUs (AMD EPYC), summing to 46 s.", "Its runs, timed or not, include those on the perfect crystal, and any on an element, but not those behind its hull of competing phases."]}}